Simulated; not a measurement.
{"formula": "CuGeAsTe", "space_group": "R3m", "property": "electron–phonon coupling and superconductivity", "method": {"name": "Harmonic phonons and their coupling to the electrons by linear response in PBEsol, with spin–orbit coupling, and then the isotropic Eliashberg equations, with an assumed μ* of 0.13, the conventional value (arXiv:cond-mat/9604124), which we take at the phonons' root mean square energy", "program": "dft", "known_error": "In our tests on 11 heavy superconductors it gave 0.4 to 3.4 times the measured transition temperatures, and typically 0.8 times."}, "notes": ["The mesh of phonons stands for a supercell 12 Å wide. The electrons' smearing of 0.4 eV, with which the phonons were calculated, can hide a weak charge-density wave. For the sums over the Fermi surface, the phonons and their coupling were interpolated onto a much denser mesh.", "A transition temperature of zero means that none was found down to 0.1 K.", "It's in PBEsol since we don't run r²SCAN's linear response with spin–orbit coupling."], "caution": "Some of these results are doubtful; see the notes after them.", "values": {"electron_phonon_coupling_lambda": 0.31, "lambda_by_the_element_that_moves": {"Cu": 0.07, "Ge": 0.08, "As": 0.08, "Te": 0.09}, "three_lowest_branches_share_of_lambda_percent": 44, "most_strongly_coupled_share_of_the_zone_that_gives_half_of_lambda_percent": 26, "superconducting_temperature_K": 0.0, "superconducting_temperature_at_other_mu_star_K": {"0.10": 0, "0.16": 0}, "superconducting_temperature_anisotropic_K": 0.0, "sommerfeld_coefficient_with_phonon_enhancement_mJ_per_K2_per_mol_of_formula_units": 3.5, "states_of_both_spins_at_fermi_level_per_eV_per_atom": 0.28, "plasma_energy_eV": 2.7, "root_mean_square_fermi_speed_1e6_m_per_s": 0.49, "coupling_weighted_logarithmic_mean_phonon_energy_meV": 10, "coupling_weighted_root_mean_square_phonon_energy_meV": 16, "lambda_times_mean_square_phonon_energy_meV2": 78, "phonon_energy_below_which_half_of_lambda_lies_meV": 9.1, "highest_phonon_energy_meV": 30}, "structure": {"cell": {"a": 4.093, "c": 20.027}, "sites": [["Cu", "3a", 0, 0, 0], ["Ge", "3a", 0, 0, 0.4977], ["As", "3a", 0, 0, 0.1166], ["Te", "3a", 0, 0, 0.6277]], "relaxed_in": "r²SCAN+rVV10", "starting_structure": "a calculated one from the Alexandria database"}, "ground_state": {"method": "r²SCAN+rVV10", "program": "dft", "energy_above_hull_meV_per_atom": 50, "magnetic_order": "none"}, "notes_on_the_results": {"notes": ["With an eighth of the points on the mesh for the Fermi surface, λ comes out 2% lower. The full mesh's density of states is within 3% of the converged one. The phonons' own mesh wasn't refined. At q = (0, 0, 1.5) and q = (0.5, 0, 0.5) in the reciprocal axes of the cell that is given, where a distortion would double the primitive cell, the phonons are merely interpolated, so an instability there could be missed."]}, "run_times": {"this_property": ["PBEsol single point (4 atoms, 108 k-points): 3 s on 4 vCPUs (Intel Xeon Platinum 8488C).", "PBEsol relaxation, 2 runs (4 atoms): 17 s (500 k-points, 5 steps) and 32 s (2,048 k-points, 7 steps) on 4 vCPUs.", "PBEsol+SOC DFPT electron–phonon coupling with its ground state, Boltzmann resistivity and Eliashberg equations (4 atoms, 432 k-points, 16-point q-mesh, 8,192-point fine k- and q-mesh): 37 min on 60 vCPUs (Intel Xeon).", "Together these used 37 vCPU-hours."]}}